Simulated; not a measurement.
{"formula": "Rb5O2F", "space_group": "Cmcm", "property": "relaxed structure and formation energy", "method": {"name": "r²SCAN+rVV10", "program": "dft"}, "notes": ["A learned potential took the relaxation's first steps, and DFT finished it. No distortion of lower symmetry was looked for, except any that an order of spins or orbitals brings, so the crystal may be unstable against one.", "The hull is built from a list of measured and predicted phases of these elements, in the same method. Most of those were relaxed by a learned potential and then loosely by DFT, which in a few left the potential's cell as it was.", "A label such as Rb1 counts that element's sites, in the structure's order.", "The formation energy is relative to bcc Rb, O₂ molecules and F₂ molecules.", "Our list of phases has no other structure of this formula, so none was compared."], "caution": "Some of these results are doubtful; see the notes after them.", "values": {"formation_energy_eV_per_atom": -1.489, "energy_above_hull_meV_per_atom": 82, "cohesive_energy_eV_per_atom": 2.83, "band_gap_eV": 0.49, "gap_is_direct": false, "least_direct_gap_eV": 0.5, "density_g_per_cm3": 3.19, "volume_Å3_per_atom": 31.15, "magnetic_order": "none", "dimensions_of_bonding": 3, "is_polar": false, "nearest_neighbours_Å": {"Rb–O": 2.68, "Rb–F": 2.8}, "neighbours": {"Rb1": "2 O at 2.78 Å and 2 F at 2.86 Å [RbO₂F₂, with angles of 99, 130 and 134°]", "Rb2": "2 O at 2.68 and 2.69 Å and 1 F at 2.80 Å [RbO₂F, flat, with angles of 103, 105 and 153°]", "Rb3": "3 O (2 at 2.78 and 1 at 2.89 Å) and 1 F at 2.84 Å [RbO₃F, with angles of 98, 100, 104 and 143°]", "O": "6 Rb at 2.68 to 2.89 Å", "F": "6 Rb (2 at 2.80, 2 at 2.84 and 2 at 2.86 Å)"}, "shortest_distances_of_other_pairs_Å": {"Rb–Rb": 3.35}, "lowest_mixture_of_other_formulas": [{"formula": "Rb2O", "space_group": "Fm-3m", "share_of_atoms": 0.75, "formation_energy_eV_per_atom": -1.123, "structure_is_from": "the Materials Project"}, {"formula": "RbF", "space_group": "Fm-3m", "share_of_atoms": 0.25, "formation_energy_eV_per_atom": -2.916, "structure_is_from": "the Materials Project"}], "energy_above_that_mixture_meV_per_atom": 82}, "structure": {"cell": {"a": 5.277, "b": 13.943, "c": 13.545}, "sites": [["Rb", "4c", 0, 0.221, 0.25], ["Rb", "8f", 0, 0.0493, 0.613], ["Rb", "8f", 0, 0.3004, 0.5675], ["O", "8f", 0, 0.1366, 0.0638], ["F", "4c", 0, 0.8006, 0.25]], "relaxed_in": "r²SCAN+rVV10", "before_relaxation": {"source": "a calculated one from the Alexandria database", "space_group": "Cmcm", "cell": {"a": 5.424, "b": 14.137, "c": 13.899}, "sites": [["Rb", "4c", 0, 0.2184, 0.25], ["Rb", "8f", 0, 0.0493, 0.6118], ["Rb", "8f", 0, 0.3036, 0.5654], ["O", "8f", 0, 0.1372, 0.0626], ["F", "4c", 0, 0.8001, 0.25]]}}, "notes_on_the_results": {"notes": ["With a gap as narrow as this crystal's, r²SCAN+rVV10 can put the wrong valley lowest, as it does in Ge.", "The relaxed crystal is itself among the listed phases, one from Alexandria.", "No moments survive from a start with parallel spins.", "The band gap is indirect, from the zone-boundary point k = (0, 1, 0) to Γ. The least direct gap lies at Γ. Here k is in the reciprocal axes of the conventional cell.", "In r²SCAN+rVV10, a gap as narrow as this crystal's is often half the real one, or less."], "on_the_method": {"known_error": "On compounds with a large volume per atom in our tests, it missed measured formation enthalpies by 0.06 eV per atom and volumes by 1.7% on average. Its competing phases and elements may have used any of our builds. Put on one zero, their energies agreed within 0.13 meV per atom in nine of ten, but about one magnetic run in fifty ended in another state."}}, "run_times": {"relaxation_and_ground_state": ["The learned potential PET-MAD, first guess at the structure, which DFT may not use (16 atoms): 11 s on 4 vCPUs (AMD EPYC).", "r²SCAN+rVV10 single point (16 atoms, 24 k-points, spin-polarised): 32 s on 4 vCPUs (Intel Xeon).", "r²SCAN+rVV10 single point (16 atoms, 80 k-points): 14 s on 16 vCPUs (Intel Xeon).", "r²SCAN+rVV10 relaxation (16 atoms, 48 k-points, 5 steps): 20 s on 16 vCPUs (Intel Xeon).", "r²SCAN+rVV10 single point with band energies, 2 runs (16 atoms, 48 k-points): 8 s (bands at 8 k-points) and 22 s (bands at 72 k-points) on 16 vCPUs (Intel Xeon).", "Together these used 20 vCPU-minutes."]}}